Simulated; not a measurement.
{"formula": "C20H13Br2P", "space_group": "P-1", "property": "effective masses", "method": {"name": "r²SCAN+rVV10 without spin–orbit coupling or phonons, as the bare bands' conductivity masses, averaged over each edge's carriers at 300 K", "program": "The DFT code and BoltzTraP2 26.3.1"}, "notes": ["A carrier's mass is the harmonic mean over directions.", "The distance to the next band is the least at one k-point, among the states within 0.1 eV of the edge.", "A density-of-states mass gives the effective density of states at 300 K, and can lie under the conductivity mass where a band isn't parabolic.", "Coordinates of k are in the reciprocal axes of the conventional cell.", "The remaining notes are on the crystal's structure and ground state.", "In a crystal of molecules, the gap in r²SCAN+rVV10 was typically 35 to 45% narrower than by G₀W₀ in our tests."], "values": {"electron_mass_mₑ": 3.6, "electron_masses_by_direction_mₑ": {"at 14° from b": 2.2, "at 22° from a": 3.7, "at 18° from the normal to the ab plane": 9.0}, "electron_density_of_states_mass_mₑ": 3.1, "effective_density_of_conduction_states_at_300_K_per_cm3": 1.4e+20, "conduction_bottom_at": "zone-boundary point k = (0, 0.5, −0.5)", "distance_to_the_next_conduction_band_eV": 0.12, "hole_mass_mₑ": 10, "hole_masses_by_direction_mₑ": {"at 6° from b": 5.0, "at 19° from the normal to the bc plane": 19, "at 8° from the normal to the ab plane": 27}, "hole_density_of_states_mass_mₑ": 7.3, "effective_density_of_valence_states_at_300_K_per_cm3": 4.9e+20, "valence_top_at": "zone-boundary point k = (−0.5, 0.5, 0.5)", "distance_to_the_next_valence_band_eV": 0.01}, "structure": {"cell": {"a": 9.413, "b": 9.997, "c": 10.386, "alpha": 100.32, "beta": 108.76, "gamma": 110.04}, "sites": [["C", "2i", 0.0197, 0.0139, 0.2464], ["C", "2i", 0.017, 0.8798, 0.2685], ["C", "2i", 0.0906, 0.1989, 0.6751], ["C", "2i", 0.086, 0.9317, 0.7204], ["C", "2i", 0.0902, 0.4383, 0.1534], ["C", "2i", 0.0965, 0.6775, 0.2781], ["C", "2i", 0.1172, 0.8043, 0.243], ["C", "2i", 0.1635, 0.3413, 0.1353], ["C", "2i", 0.1793, 0.5793, 0.2612], ["C", "2i", 0.1939, 0.1422, 0.6404], ["C", "2i", 0.1924, 0.0093, 0.6644], ["C", "2i", 0.2276, 0.5247, 0.7714], ["C", "2i", 0.2702, 0.6559, 0.7347], ["C", "2i", 0.3161, 0.5286, 0.9102], ["C", "2i", 0.328, 0.3828, 0.2251], ["C", "2i", 0.3443, 0.6175, 0.3509], ["C", "2i", 0.3995, 0.7899, 0.8362], ["C", "2i", 0.4191, 0.5216, 0.3335], ["C", "2i", 0.4454, 0.6623, 0.0105], ["C", "2i", 0.4877, 0.7933, 0.9735], ["H", "2i", 0.0379, 0.5938, 0.9171], ["H", "2i", 0.1053, 0.0757, 0.2061], ["H", "2i", 0.0836, 0.8268, 0.7365], ["H", "2i", 0.0919, 0.2335, 0.0501], ["H", "2i", 0.2017, 0.6534, 0.6272], ["H", "2i", 0.2733, 0.1988, 0.5925], ["H", "2i", 0.2723, 0.9646, 0.6357], ["H", "2i", 0.2828, 0.4273, 0.9398], ["H", "2i", 0.3865, 0.3081, 0.2121], ["H", "2i", 0.4318, 0.8911, 0.8064], ["H", "2i", 0.4099, 0.1029, 0.948], ["H", "2i", 0.4532, 0.4459, 0.595], ["H", "2i", 0.5129, 0.6647, 0.1181], ["P", "2i", 0.049, 0.3546, 0.6367], ["Br", "2i", 0.2678, 0.8841, 0.1618], ["Br", "2i", 0.4723, 0.8041, 0.504]], "relaxed_in": "r²SCAN+rVV10", "starting_structure": "a measured one from the Crystallography Open Database"}, "ground_state": {"method": "r²SCAN+rVV10", "program": "dft", "energy_above_hull_meV_per_atom": 219, "magnetic_order": "none"}, "notes_on_the_results": {"on_the_method": {"known_error": "We have no test on crystals of molecules or on bands as narrow as its electrons' and holes', whose masses depend strongly on the functional, and whose real carriers often hop as small polarons."}}, "run_times": {"this_property": ["r²SCAN+rVV10 single point with band energies, 5 runs (72 atoms, 18 k-points): from 48 s (bands at 42 k-points) to 3.2 min (bands at 320 k-points) on 16 vCPUs (Intel Xeon), summing to 11 min.", "BoltzTraP2, band interpolation and Boltzmann transport (72 atoms, 6 bands, 520 irreducible k-points): 6 s on 4 vCPUs (AMD EPYC).", "Together these used 2.8 vCPU-hours."]}}